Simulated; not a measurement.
{"formula": "SrPdSn", "space_group": "Pnma", "property": "Mössbauer parameters", "of": {"nucleus": "119Sn"}, "method": {"name": "r²SCAN", "program": "dft", "known_error": "In our tests its isomer shifts missed 27 measured ones by 0.12 mm/s on average, and its splittings were typically a quarter off, and too large for tin(II)."}, "notes": ["The parameters are for atoms at rest. Velocities are for the γ ray of 23.87 keV. The splitting has the sign of eQVzz, for the excited level's tabulated quadrupole moment Q of −132 mb (Stone, IAEA, INDC(NDS)-0833, 2021).", "The isomer shift is against CaSnO₃ or SnO₂, from the density at the nucleus by a straight line that is fitted to the measured shifts of 27 sites. How well it ranks similar crystals hasn't been tested.", "Spin–orbit coupling is left out, which can move the gradients at and beside Sn. In our tests it moved some heavy elements' by next to nothing, and Bi's in Bi₂Se₃ by over half."], "structure": {"cell": {"a": 7.704, "b": 4.782, "c": 8.077}, "sites": [["Sr", "4c", 0.0229, 0.25, 0.1824], ["Pd", "4c", 0.301, 0.25, 0.8935], ["Sn", "4c", 0.1618, 0.25, 0.5749]], "relaxed_in": "r²SCAN", "starting_structure": "a calculated one from the Alexandria database"}, "values": {"sites": {"Sn": {"isomer_shift_mm_per_s": 1.9, "quadrupole_splitting_mm_per_s": 0.9, "Vzz_1e21_V_per_m2": -9.84, "asymmetry": 0.79, "Vzz_axis": "at 42° to its shortest bond (to Pd)"}}}, "ground_state": {"method": "r²SCAN", "program": "dft", "energy_above_hull_meV_per_atom": 19, "magnetic_order": "none"}, "notes_on_the_results": {"notes": ["By Löwdin's projections, Sn's valence shell holds 1.34 s and 2.84 p electrons, of which the p orbital along the axis of Vzz holds 1.04 electrons, and the two across it 0.90 each on average. These counts move charge from anions to cations, so they compare only between sites with like neighbours, and to about 0.03 electron. In our tests an imbalance of under 0.2 electron followed the gradient poorly. In a few test crystals an s electron was worth about +3.6 mm/s of shift, and a p electron −0.4.", "The remaining notes are on the crystal's structure and ground state.", "The crystal lies 19 meV per atom above another structure of this formula, one from Alexandria in space group P2_1/c."]}, "run_times": {"this_property": ["r²SCAN single point with electric field gradients, 2 runs (12 atoms): 8 s (300 k-points) and 16 s (648 k-points) on 16 vCPUs (AMD EPYC).", "r²SCAN single point (12 atoms, 300 k-points): 14 s on 16 vCPUs (AMD EPYC).", "Together these used 10 vCPU-minutes."]}}